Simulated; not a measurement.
{"formula": "SiTeCl", "space_group": "C2/m", "property": "Bader charges", "method": {"name": "r²SCAN+rVV10, with Bader's analysis of the density", "program": "our DFT code", "known_error": "In our tests on over 100 crystals, our DFT code's and VASP's mean charges of an element differed by 0.01 e in the median, and by about 0.3 e at most, in perchlorates, where our DFT code's match a calculation with all the electrons."}, "notes": ["A Bader charge is not an oxidation state: in a salt it's usually smaller, and in an alloy it also counts how the atoms share the space.", "Our own script averages the atoms' charges, and gives any maximum of the density on a bond between two like atoms of a non-metal or metalloid to those atoms.", "The values leave out spin–orbit coupling.", "The remaining notes are on the crystal's structure and ground state.", "The gap in r²SCAN+rVV10 is typically 20 to 30% too narrow, by our tests."], "caution": "The crystal's structure or ground state is in some doubt; see the notes after the results.", "values": {"mean_charges_e": {"Si": 1.24, "Te": -0.47, "Cl": -0.77}, "mean_basin_volumes_Å3": {"Si": 13.6, "Te": 45.2, "Cl": 33.4}}, "structure": {"cell": {"a": 16.649, "b": 3.804, "c": 6.65, "beta": 118.86}, "sites": [["Si", "4i", 0.0771, 0, 0.139], ["Te", "4i", 0.3838, 0, 0.5837], ["Cl", "4i", 0.1517, 0, 0.9658]], "relaxed_in": "r²SCAN+rVV10", "starting_structure": "a calculated one from the Alexandria database"}, "ground_state": {"method": "r²SCAN+rVV10", "program": "our DFT code", "energy_above_hull_meV_per_atom": 43, "magnetic_order": "none"}, "notes_on_the_results": {"notes": ["The remaining notes are on the crystal's structure and ground state.", "The crystal's relaxation moved far from the starting structure."]}, "run_times": {"this_property": ["Our DFT code, r²SCAN+rVV10 single point with Bader charges (6 atoms, 200 k-points): 24 s on 4 vCPUs (Intel Xeon)."]}}